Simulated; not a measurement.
{"step": "O–H → H on another O, sought towards the channel's middle, in a cell of charge +1", "site": "one of the stack's own O atoms", "place": "0.9 Å into the amorphous InGaZn₄O₇ from interface 2, amorphous InGaZn₄O₇ over amorphous HfO₂", "stack": "amorphous HfO₂ on amorphous InGaZn₄O₇", "series": ["a proton's hop in amorphous InGaZn₄O₇, towards the channel's middle, in a stack of amorphous HfO₂ on amorphous InGaZn₄O₇, by its depth at interface 2, amorphous InGaZn₄O₇ over amorphous HfO₂"], "model": "The clean cell has 263 atoms and is 11.0 × 11.0 Å in the plane. It repeats 14 Å of amorphous InGaZn₄O₇ and 12 Å of amorphous HfO₂, with no vacuum. The periodic stack has 14 Å of amorphous InGaZn₄O₇ and 12 Å of amorphous HfO₂, with two abrupt interfaces and no hydrogen. Both glasses were melted and quenched together, with walls to keep their cations from mixing, on the learned potential NEP89, and then annealed on the learned potential PET-MAD, while a restraint kept the layers from polarising along the normal. This one was chosen from 10 that r²SCAN relaxed, by their energies, gaps, built-in fields and odd coordinations. r²SCAN aged it by keeping whichever of 560 local disturbances lowered it, and relaxed its atoms and its period at a fixed area. It is one model of many possible local structures.", "method": "Plane-wave PAW DFT in our DFT code, with waves that fade out about a cutoff of 510 eV and end at 561, the one k-point (¼, ¼, ¼) and 0.01 eV of Gaussian smearing. A model of springs sketched routes for this step, with its possible partners and the sides from which they meet. A learned potential followed those, and proposed 2 routes. The meta-GGA r²SCAN took a single point at each one's top, and relaxed the ends of the lowest 1, with all atoms free in a fixed lattice. It ran a climbing-image nudged elastic band of five inner images on 1 of them. The screened hybrid HSE06 then relaxed that route's ends and band again. The values in the double range-separated hybrid HISS are single points on HSE06's structures. A charge's periodic images are removed by this study's own solution of Komsa and Pasquarello's model for layered dielectrics. A band edge is the bulk's in the same functional, lined up by the potential in its layer. Every functional's start, top and end were solved with a search for lower electronic states. This is one step at one site of one model, and another mechanism can be lower. The energies have no vibrations, tunnelling or temperature.", "known_errors": "Against 10 measured activation energies of H₂'s reaction with dangling bonds and of the H's loss, with zero-point terms, HSE06 was 0.35 eV off on average (16% of their size). That missed our marks, but beat predicting no change between like cases. The others' mean misses were: HISS 0.36 eV (17%), r²SCAN 0.39 eV (18%). At the Si and Ge of a channel, its barriers counted from H₂ in the gas were on average 0.33 eV too low (21%), and its energies to free an H atom 0.48 eV too high (18%). Some of the measured barriers count from H₂ dissolved in the oxide, which could move that first error by 0.1 eV (6%) either way. Those are all in Si, SiGe, SiC or SiO₂, and no other material's, passivant's or step's energy was checked. In 162 cases drawn at random, a wider search from another seed found a top over 0.1 eV lower in r²SCAN for 11, by up to 1.05 eV (65% of its barrier). In 124 cases, VASP's r²SCAN barrier on the same structures differed by 0.01 eV on average (0.9%).", "notes": ["The two paths differ in whether O94–Hf178 and Ga3–O67 change, so some of the functionals' spread may come from that."], "conventions": "The reaction energy is the end's less the start's. Each is this route's own local minimum, with the reactants or the products side by side, and their lowest form can lie well under it. Atoms keep their numbers in the clean stack, but for added ones and the site's own H, which follow those, and z runs across the layers. Each near atom is given in one periodic image, so a bond may cross the cell's edge. An IAO charge is an atom's charge in our DFT code's intrinsic atomic orbitals. This thin cell's gap is wider than the bulk's, so it can hold a carrier on atoms that it would leave in a thick layer.", "bonds_in_HSE06": {"broken": ["Zn60–O74", "Zn60–O222", "O94–Hf178", "Hf179–O198", "O257–H264"], "formed": ["Zn41–O222", "Zn41–O257", "Zn60–O223", "O119–Hf171", "Hf183–O257", "O222–H264"]}, "barrier_eV": {"HSE06": 0.15, "HISS": 0.15, "r²SCAN": 0.08}, "reverse_barrier_eV": {"HSE06": 0.37, "HISS": 0.35, "r²SCAN": 0.35}, "reaction_energy_eV": {"HSE06": -0.23, "HISS": -0.2, "r²SCAN": -0.27}, "agreement_of_the_functionals": {"spread_of_the_barrier": "0.07 eV, or 47% of HSE06's barrier", "all_give_the_reaction_energy_one_sign": true}, "paths": {"HSE06": {"distance_along_it_angstrom": [0.0, 0.65, 1.29, 1.96, 2.6, 3.31, 4.0], "uncorrected_energy_eV": [0.0, 0.08, 0.09, 0.15, 0.03, -0.17, -0.24], "lengths_angstrom": {"Zn41–O222": [2.81, 2.76, 2.76, 2.72, 2.58, 2.35, 2.27], "Zn41–O257": [2.53, 2.2, 2.11, 2.13, 2.12, 2.11, 2.12], "Zn60–O74": [2.2, 2.15, 2.15, 2.17, 2.19, 2.3, 2.77], "Zn60–O222": [2.14, 2.26, 2.41, 2.57, 2.8, 3.12, 3.23], "Zn60–O223": [2.61, 2.72, 2.72, 2.67, 2.65, 2.46, 2.1], "O94–Hf178": [2.56, 2.58, 2.65, 2.71, 2.73, 2.79, 2.87], "O119–Hf171": [3.0, 2.96, 2.88, 2.81, 2.78, 2.71, 2.63], "Hf179–O198": [2.55, 2.54, 2.8, 3.11, 3.3, 3.51, 3.56], "Hf183–O257": [3.27, 3.37, 3.03, 2.58, 2.4, 2.33, 2.32], "O222–H264": [1.52, 1.12, 1.0, 0.97, 0.97, 1.0, 1.01], "O257–H264": [1.02, 1.3, 1.65, 2.09, 2.56, 2.91, 2.95]}}, "r²SCAN": {"distance_along_it_angstrom": [0.0, 0.57, 1.24, 1.75, 2.48, 3.1, 3.75], "uncorrected_energy_eV": [0.0, 0.05, 0.06, 0.08, -0.04, -0.22, -0.28], "lengths_angstrom": {"Ga3–O67": [2.27, 2.34, 2.4, 2.4, 2.44, 2.5, 2.66], "Zn41–O222": [2.81, 2.77, 2.77, 2.73, 2.56, 2.36, 2.26], "Zn41–O257": [2.44, 2.16, 2.11, 2.13, 2.11, 2.1, 2.11], "Zn60–O74": [2.18, 2.14, 2.16, 2.17, 2.21, 2.3, 2.61], "Zn60–O222": [2.14, 2.26, 2.4, 2.51, 2.77, 3.06, 3.18], "Zn60–O223": [2.62, 2.71, 2.67, 2.64, 2.57, 2.42, 2.15], "O119–Hf171": [2.99, 2.93, 2.87, 2.82, 2.79, 2.73, 2.65], "Hf179–O198": [2.58, 2.58, 2.86, 3.1, 3.3, 3.49, 3.55], "Hf183–O257": [3.24, 3.3, 2.88, 2.54, 2.37, 2.31, 2.3], "O222–H264": [1.5, 1.11, 1.0, 0.98, 0.98, 1.0, 1.02], "O257–H264": [1.03, 1.33, 1.73, 2.07, 2.57, 2.88, 2.94]}}}, "hydrogen's_vibrations_in_r²SCAN": {"moving_atoms_with_all_others_held": ["H264"], "harmonic_modes_per_cm": {"start": [1162, 1251, 2385], "top": [494, 1052, 3416], "end": [1077, 1208, 2665]}, "note": "The top's unstable mode needs atoms that are held here, so it isn't among these, and the top's zero-point term keeps a mode too many.", "zero_point_energy_to_add_eV": {"barrier": {"H": 0.01, "D": 0.007}, "reverse_barrier": {"H": 0.001, "D": 0.001}, "reaction_energy": {"H": 0.009, "D": 0.007}}}, "rates": {"about": "Estimates as (kT/h) exp(−barrier/kT), with any zero-point term above, and with no entropy or tunnelling. They are for atoms that already lie as at that end, so the supply of a reactant isn't in them. A barrier under 0.15 eV has none, nor has a path with no top between its ends, or an end that is held or that lies over a dip. The isotope ratio is from the harmonic partition functions of the modes above. An error of 0.1 eV is a factor of 18 at 125 °C, and of 6 at 400 °C.", "forward at 125 °C": {"log10_per_second": {"HSE06": 10.9, "HISS": 10.9}, "spread_in_decades": 0.0, "rate_over_that_with_D_for_every_moving_H": 0.8}, "forward at 400 °C": {"log10_per_second": {"HSE06": 11.9, "HISS": 11.9}, "spread_in_decades": 0.0, "rate_over_that_with_D_for_every_moving_H": 0.8}, "reverse at 125 °C": {"log10_per_second": {"HSE06": 8.2, "HISS": 8.5, "r²SCAN": 8.5}, "spread_in_decades": 0.3, "rate_over_that_with_D_for_every_moving_H": 0.9}, "reverse at 400 °C": {"log10_per_second": {"HSE06": 10.4, "HISS": 10.5, "r²SCAN": 10.5}, "spread_in_decades": 0.1, "rate_over_that_with_D_for_every_moving_H": 0.9}}, "electrons_in_HSE06": {"gap of amorphous InGaZn₄O₇, eV": 2.47, "start": {"iao_charges": {"H264": 0.34, "O222": -1.08, "O257": -0.96}}, "top": {"iao_charges": {"H264": 0.35, "O222": -0.92, "O257": -1.1}}, "end": {"iao_charges": {"H264": 0.36, "O222": -0.95, "O257": -1.07}}}, "ends_in_HSE06": {"start": [{"atom": "H264", "bonds_angstrom": {"O257": 1.015}}, {"atom": "O222", "bonds_angstrom": {"Ga5": 1.864, "Zn65": 1.944, "Zn60": 2.136}, "bond_angles_degrees": [90.6, 110.1, 119.3]}, {"atom": "O257", "bonds_angstrom": {"H264": 1.015, "Zn45": 1.919, "In18": 2.121}, "bond_angles_degrees": [103.3, 103.5, 113.9]}], "end": [{"atom": "H264", "bonds_angstrom": {"O222": 1.008}}, {"atom": "O222", "bonds_angstrom": {"H264": 1.008, "Ga5": 1.972, "Zn65": 2.045, "Zn41": 2.269}, "bond_angles_degrees": [90.3, 90.5, 103.9, 108.6, 115.3, 141.8]}, {"atom": "O257", "bonds_angstrom": {"Zn45": 1.947, "In18": 2.112, "Zn41": 2.117, "Hf183": 2.315}, "bond_angles_degrees": [89.7, 104.5, 109.9, 111.8, 114.6, 125.2]}]}, "near_atoms_in_HSE06_angstrom": {"start": {"H264": [-0.59, 0.07, -0.5], "O222": [-0.39, -0.22, 0.98], "O257": [-0.81, 0.25, -1.48], "Zn41": [-0.46, -2.21, -1.01], "Zn65": [-0.46, 1.55, 1.77], "Ga5": [0.76, -1.5, 1.69], "Zn45": [0.58, 1.47, -2.01], "O198": [2.33, 0.54, -1.96], "O73": [0.49, -2.97, 0.59], "In18": [-2.74, 1.13, -1.39], "Zn60": [-2.39, -0.61, 1.61], "O223": [-2.2, -2.33, -0.34], "O221": [1.67, 1.89, 2.01], "O204": [2.56, -1.1, 1.49], "O249": [0.26, 3.25, -1.06], "O74": [-1.78, 0.93, 3.06], "O244": [0.42, -2.39, -2.63], "O252": [-3.61, 0.49, 0.55], "O102": [0.4, -1.55, 3.49], "Ga1": [3.11, 0.6, 2.07], "Zn42": [3.31, -1.09, -1.8], "Zn38": [3.74, 1.62, -1.04], "O197": [-3.77, -0.49, -2.16], "Hf183": [-0.67, -1.56, -4.2], "O108": [0.07, 0.23, -4.65], "Hf179": [2.24, 0.89, -4.49], "O119": [4.09, -2.07, -6.29], "Hf178": [2.02, 2.23, -7.77], "O94": [2.14, 4.59, -6.78], "Hf171": [3.35, -4.97, -6.56]}, "top, those over 0.1 Å from the start": {"H264": [0.0, 0.0, 0.0], "O222": [-0.17, -0.15, 0.94], "O257": [-0.78, -0.05, -1.94], "Zn41": [-0.51, -1.96, -1.06], "Zn65": [-0.43, 1.6, 1.86], "Ga5": [0.89, -1.6, 1.71], "Zn45": [0.58, 1.31, -2.07], "O198": [2.28, 0.48, -1.58], "In18": [-2.56, 1.0, -1.5], "Zn60": [-2.58, -0.62, 1.69], "O249": [0.28, 3.12, -1.05], "Zn38": [3.74, 1.59, -0.94], "Hf183": [-0.69, -1.46, -4.1], "O108": [0.14, 0.21, -4.84], "Hf179": [2.25, 0.92, -4.66], "O119": [4.02, -2.17, -6.31], "O94": [2.14, 4.7, -6.74]}, "end, those over 0.1 Å from the start": {"H264": [1.03, 0.1, 0.05], "O222": [0.25, -0.17, 0.63], "O257": [-0.87, -0.01, -2.2], "Zn41": [-0.44, -1.65, -0.94], "Zn65": [-0.38, 1.46, 1.69], "Ga5": [0.98, -1.65, 1.72], "Zn45": [0.55, 1.31, -2.09], "O198": [2.12, 0.41, -1.24], "In18": [-2.6, 1.03, -1.56], "Zn60": [-2.79, -0.99, 1.33], "O223": [-2.17, -2.21, -0.26], "O204": [2.74, -1.19, 1.6], "O249": [0.27, 3.1, -1.08], "O74": [-1.65, 0.91, 2.98], "O244": [0.34, -2.39, -2.56], "O252": [-3.57, 0.46, 0.45], "Ga1": [3.2, 0.55, 2.14], "Zn42": [3.22, -1.09, -1.7], "Zn38": [3.69, 1.59, -0.86], "Hf183": [-0.76, -1.41, -4.05], "O108": [0.17, 0.17, -4.96], "Hf179": [2.22, 0.96, -4.75], "O119": [3.93, -2.21, -6.31], "Hf178": [1.96, 2.22, -7.86], "O94": [2.14, 4.82, -6.67], "Hf171": [3.37, -4.77, -6.53]}}, "run_times": ["r²SCAN relaxation in our DFT code (263 atoms): 108 s on 16 vCPUs (AMD EPYC).", "r²SCAN single point with a search for lower states in our DFT code, 4 runs (263 to 264 atoms): 173 to 337 s each on 32 vCPUs (AMD EPYC).", "sketches of the reaction's routes from a model of springs: 4 s on 2 vCPUs (AMD EPYC).", "searches for saddles and their ends with a learned potential, and not DFT (264 atoms): 30 s on one shared H100.", "r²SCAN single point in our DFT code, 2 runs (264 atoms): 112 to 158 s each on 16 vCPUs (AMD EPYC).", "r²SCAN relaxation of a reaction's end in our DFT code, 2 runs (264 atoms): 356 to 473 s each on 16 vCPUs (AMD EPYC, Intel Xeon).", "r²SCAN elastic band in our DFT code (264 atoms): 1,036 s on 32 vCPUs (AMD EPYC).", "HSE06 relaxation in our DFT code (263 atoms): 42 s on one H200.", "HSE06 single point with a search for lower states in our DFT code (263 atoms): 1,211 s on 32 vCPUs (AMD EPYC).", "HSE06 relaxation of a reaction's end in our DFT code (264 atoms): 27 s on one H200.", "HSE06 relaxation of a reaction's end in our DFT code (264 atoms): 22 s on one H100.", "HSE06 elastic band in our DFT code (264 atoms): 121 s on one H200.", "HSE06 single point with a search for lower states in our DFT code (264 atoms): 71 s on one H100.", "HSE06 single point with a search for lower states in our DFT code, 2 runs (264 atoms): 66 s each on one H200.", "HISS single point with a search for lower states in our DFT code, 2 runs (264 atoms): 82 s each on one H100.", "HISS single point with a search for lower states in our DFT code (263 atoms): 1,617 s on 32 vCPUs (AMD EPYC).", "HISS single point with a search for lower states in our DFT code (264 atoms): 84 s on one H200.", "r²SCAN displacements of hydrogen in our DFT code, 3 runs (264 atoms): 358 to 387 s each on 16 vCPUs (AMD EPYC)."]}